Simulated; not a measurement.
{"formula": "La2MgAu4Sn", "space_group": "P-3m1", "property": "orbital make-up of the electronic states", "method": {"name": "r²SCAN, with Löwdin's projections of the states", "program": "our DFT code", "known_error": "In our tests on 61 crystals, our DFT code and VASP agreed within 0.05 eV on a centre and 1 point on a share nine times in ten, but another choice of orbitals often changes a share by 10 to 60% of itself, and typically moves a centre by 0.1 eV, or by 0.3 for an early metal's d and 0.7 for a metal's p."}, "notes": ["Our DFT code projects the states on free atoms' orbitals, made orthogonal by Löwdin's method, and our own script averages over energy, so counts and shares are approximate.", "A shell's centre is the mean energy of the middle 80% of its filled states, over all its element's atoms, and its marks are the means around their 10% and 90% points. Its count includes its share of the bonds, so a formally empty shell has one too.", "Energies are from the Fermi level, and states are counted down to −12 eV, or −17 for La 5d, Sn 5s and Sn 5p. A shell may have gaps between its marks, so its centre is a mean and needn't be a level. Weight in a distant band can pull a mark far out, and the centre too.", "Densities of states are of both spins, and are converged to about 5%, except beside narrow peaks and in dips. Those at the Fermi level are averaged over about 0.1 eV, so beside a steep edge they take in its tail.", "The rest of the states lies in shells that aren't named, such as most elements' outer s, or in no orbital, as between the atoms. Most metals' empty p shells aren't projected on, so their neighbours' counts and shares take in part of that weight.", "The d shell of La is wide enough to take in part of the neighbours' states, so its weight in the filled states and at the Fermi level can be too high.", "The f shell of La is empty in the free atom, so its count is mixed in from other states, and its weight in the filled states and at the Fermi level depends much on the projection.", "These states are calculated without spin–orbit coupling, which would split Au 5d and Sn 5p."], "values": {"filled_shells": {"La 5d": {"electrons_per_atom": 2.3, "centre_eV": -2.63, "lower_mark_eV": -6.0, "upper_mark_eV": -0.2}, "La 4f": {"electrons_per_atom": 0.2, "centre_eV": -2.38, "lower_mark_eV": -5.4, "upper_mark_eV": -0.1}, "Au 5d": {"electrons_per_atom": 9.6, "centre_eV": -4.74, "lower_mark_eV": -5.6, "upper_mark_eV": -3.6}, "Sn 5s": {"electrons_per_atom": 1.5, "centre_eV": -7.2, "lower_mark_eV": -8.8, "upper_mark_eV": -2.4}, "Sn 5p": {"electrons_per_atom": 3.0, "centre_eV": -2.47, "lower_mark_eV": -5.7, "upper_mark_eV": -0.3}}, "states_at_the_fermi_level_per_eV_per_atom": 0.83, "mean_states_per_eV_per_atom_in_ranges_from_the_fermi_level": {"−1.5 to 0 eV": 0.48, "−0.3 to 0 eV": 0.71, "0 to 0.3 eV": 0.51, "0 to 1.5 eV": 0.4}, "shares_at_the_fermi_level_percent": {"La 5d": 42, "Sn 5p": 14, "Au 5d": 6, "La 4f": 4, "Sn 5s": 1, "the rest": 33}, "states_at_the_fermi_level_per_eV_per_atom_of_its_element": {"La 5d": 1.39, "La 4f": 0.14, "Au 5d": 0.096, "Sn 5s": 0.053, "Sn 5p": 0.92}}, "structure": {"cell": {"a": 4.799, "c": 9.536}, "sites": [["La", "2d", "1/3", "2/3", 0.2567], ["Mg", "1a", 0, 0, 0], ["Au", "2d", "1/3", "2/3", 0.6096], ["Au", "2d", "1/3", "2/3", 0.9285], ["Sn", "1b", 0, 0, 0.5]], "relaxed_in": "r²SCAN", "starting_structure": "a calculated one from the Open Quantum Materials Database"}, "ground_state": {"method": "r²SCAN", "program": "our DFT code", "energy_above_hull_meV_per_atom": 62, "magnetic_order": "none"}, "notes_on_the_results": {"notes": ["Within 1.5 eV of the Fermi level the density of states, per eV and atom and averaged over about 0.1 eV, is highest (0.84) at −0.05 eV. It stays above half of that from −0.53 to +0.18 eV. Within 1.5 eV of the Fermi level it is lowest (0.23) at +0.50 eV."]}, "run_times": {"this_property": ["Our DFT code, r²SCAN single point with density of states (8 atoms, 324 k-points, 1,792-point k-mesh for the density of states): 11 s on 16 vCPUs (AMD EPYC)."]}}